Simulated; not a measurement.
{"formula": "Ti4CuSnN2", "space_group": "P-6m2", "property": "Mössbauer parameters", "of": {"nucleus": "119Sn"}, "method": {"name": "r²SCAN", "program": "dft", "known_error": "In our tests its isomer shifts missed 27 measured ones by 0.12 mm/s on average, and its splittings were typically a quarter off, and too large for tin(II)."}, "notes": ["The parameters are for atoms at rest. Velocities are for the γ ray of 23.87 keV. The splitting has the sign of eQVzz, for the excited level's tabulated quadrupole moment Q of −132 mb (Stone, IAEA, INDC(NDS)-0833, 2021).", "The isomer shift is against CaSnO₃ or SnO₂, from the density at the nucleus by a straight line that is fitted to the measured shifts of 27 sites. How well it ranks similar crystals hasn't been tested.", "Spin–orbit coupling is left out, which can move the gradients at and beside Sn. In our tests it moved some heavy elements' by next to nothing, and Bi's in Bi₂Se₃ by over half."], "structure": {"cell": {"a": 3.041, "c": 13.272}, "sites": [["Ti", "2g", 0, 0, 0.3253], ["Ti", "2h", "1/3", "2/3", 0.1528], ["Cu", "1a", 0, 0, 0], ["Sn", "1d", "1/3", "2/3", 0.5], ["N", "2i", "2/3", "1/3", 0.2376]], "relaxed_in": "r²SCAN", "starting_structure": "a calculated one from the Open Quantum Materials Database"}, "values": {"sites": {"Sn": {"isomer_shift_mm_per_s": 1.95, "quadrupole_splitting_mm_per_s": 2.26, "Vzz_1e21_V_per_m2": -27.3, "asymmetry": 0, "Vzz_axis": "along c"}}}, "ground_state": {"method": "r²SCAN", "program": "dft", "energy_above_hull_meV_per_atom": 96, "magnetic_order": "none"}, "notes_on_the_results": {"notes": ["By Löwdin's projections, Sn's valence shell holds 1.39 s and 2.94 p electrons, of which the p orbital along the axis of Vzz holds 1.26 electrons, and the two across it 0.84 each on average. These counts move charge from anions to cations, so they compare only between sites with like neighbours, and to about 0.03 electron. In our tests such counts followed large changes of a gradient, but not always those of about 10%. In a few test crystals an s electron was worth about +3.6 mm/s of shift, and a p electron −0.4."]}, "run_times": {"this_property": ["r²SCAN single point with electric field gradients (8 atoms, 5,103 k-points): 30 s on 16 vCPUs (Intel Xeon).", "r²SCAN single point with electric field gradients (8 atoms, 2,205 k-points): 53 s on 4 vCPUs (Intel Xeon).", "r²SCAN single point (8 atoms, 1,024 k-points): 60 s on 4 vCPUs (Intel Xeon).", "Together these used 16 vCPU-minutes."]}}